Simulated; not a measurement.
{"formula": "PbC4N6", "space_group": "Pnma", "property": "refractive index and optical absorption", "method": {"name": "r²SCAN by independent particles, moved to HSE06's gap, without excitons, local fields, phonons or spin–orbit coupling", "program": "dft", "known_error": "In our tests on 54 crystals with direct gaps over 1.2 eV, it missed the refractive index measured below the gap by 3% on average, while Abbe numbers were about a quarter too high, and absorption near the edge was often only half the measured."}, "notes": ["Local fields, which are strong in a molecule or a molecular ion, would lower the index most along its bonds, and can halve the birefringence. If p, d or f levels of Pb form a band edge, spin–orbit coupling mixes them, which can shrink the spread between polarisations.", "The onsets share the error of HSE06's gap. In our tests on 56 compounds of Tl, Pb or Bi, HSE06 without spin–orbit coupling missed the measured gap by 0.5 eV on average, and was usually too wide.", "Coordinates of k are in the reciprocal axes of the conventional cell.", "The remaining notes are on the crystal's structure and ground state.", "The gap in r²SCAN is typically 20 to 30% too narrow, by our tests.", "With spin–orbit coupling a gap in r²SCAN is usually too narrow, so it needn't be nearer the real one than the gap without."], "caution": "Some of these results are doubtful; see the notes after them.", "structure": {"cell": {"a": 13.624, "b": 3.956, "c": 12.115}, "sites": [["Pb", "4c", 0.2166, 0.25, 0.1183], ["C", "4c", 0.0165, 0.25, 0.887], ["C", "4c", 0.1543, 0.25, 0.4278], ["C", "4c", 0.1731, 0.25, 0.819], ["C", "4c", 0.4966, 0.25, 0.1381], ["N", "4c", 0.0912, 0.25, 0.3499], ["N", "4c", 0.1108, 0.25, 0.8981], ["N", "4c", 0.2199, 0.25, 0.491], ["N", "4c", 0.238, 0.25, 0.7551], ["N", "4c", 0.411, 0.25, 0.1382], ["N", "4c", 0.4306, 0.25, 0.6118]], "relaxed_in": "r²SCAN", "starting_structure": "a measured one from the Crystallography Open Database"}, "values": {"refractive_index_at_long_wavelengths": 1.95, "electronic_permittivity": 3.81, "refractive_index_at_589_nm": 2.01, "refractive_index_at_589_nm_by_polarisation": {"along a": 2.36, "along b": 1.7, "along c": 1.93}, "birefringence_at_long_wavelengths": 0.605, "birefringence_at_589_nm": 0.666, "abbe_number": 22, "onset_of_direct_absorption_at_1_per_μm_eV": 4.78, "onset_above_band_gap_eV": 0.01, "onset_of_direct_absorption_at_10_per_μm_eV": 4.79, "direct_absorption_at_589_nm_per_μm": 0, "efficiency_of_an_ideal_solar_cell_0.5_μm_thick_by_direct_absorption_percent": 0.0}, "ground_state": {"method": "r²SCAN", "program": "dft", "energy_above_hull_meV_per_atom": 301, "magnetic_order": "none"}, "notes_on_the_results": {"notes": ["Every transition is moved up by 0.70 eV, which makes the least direct gap 4.78 eV, as in HSE06. That is also its band gap, to within 0.02 eV.", "The transition across r²SCAN's least direct gap, at a point near k = (0, 0.47, 0.06), is allowed: its Kane energy 2|p|²/m is 3.66 eV, as a mean over polarisations (6.5 along a, 0.03 along b and 4.4 along c). Several states lie at each end, and the Kane energy is summed over those at one end.", "Some polarisation reaches 1 per μm at 4.78 eV, and at 5.05 eV all of them do, a spread of 0.28 eV. By axis, it is first reached at 4.78 eV along a, 5.05 eV along b and 4.78 eV along c.", "Up to 12 eV, the mean ε₂, smoothed by 0.1 eV, has peaks of 8.3 at 5.7 eV, 5.8 at 7.7 eV and 2.9 at 10.3 eV.", "Spin–orbit coupling, which is left out, narrows the least direct gap by 0.59 eV, and may move the onsets by as much."]}, "run_times": {"this_property": ["HSE06 single point with band energies (44 atoms, 10 k-points, bands at 7 k-points): 46 s on 32 vCPUs (Intel Xeon).", "r²SCAN single point with independent-particle optics (44 atoms, 24 k-points, 257 bands, k·p interpolation between the k-points): 5.5 min on 4 vCPUs (Intel Xeon).", "r²SCAN single point with independent-particle optics (44 atoms, 24 k-points, 1 k-point for the optics, 78 empty bands): 23 s on 16 vCPUs (Intel Xeon).", "Together these used 53 vCPU-minutes."]}}